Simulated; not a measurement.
{"material": "amorphous SiO₂/largely crystalline HfO₂ with an oxide layer of Rb", "family": "dipole layers between amorphous silica and largely crystalline hafnia", "design": {"dopant": "Rb", "codopant": null, "share": 50}, "added_cations_1e14_per_cm2": {"Rb": 7.26}, "method": "Learned potentials made this structure. NEP89 quenched the two films, and PET-MAD relaxed them, and then, with every mass set to 25 u, melted the middle of the stack at 5000 K, held it at 3200 K for 4.5 ps, cooled it to 1400 K in 9 ps and then to 100 K, and relaxed it. r²SCAN at 500 eV (PAW, Γ point, dipole correction) then relaxed it for up to 12 steps, towards 0.12 eV/Å. Atoms tagged 0 stayed where the potentials put them, and those tagged 2 moved as one body. The undoped stacks' and crystalline oxides' values were calculated beforehand in the DFT code, with the same PAW files. A threshold shift is the vacuum step of a blank, which is the same stack with a layer of HfO₂, less this stack's.", "check_against_measurements": "This method missed its check: for six elements, differences between mean shifts were 0.32 V off, where 0.25 was allowed and predicting no change gives 0.44. That supports a large change's direction, and not its size. The other quantities are unchecked. No measured shift was compared for Rb.", "limits": "There is no silicon channel, gate metal or fixed charge, and the layer was put at the interface by hand. The potentials have no explicit long-range electrostatics. PET-MAD's energies favour large dipoles more than r²SCAN's do, so it probably exaggerates differences between layers. The slab's free faces can set its gap. The melt's height is fixed by an assumed volume for each oxide, which the added thickness mostly repeats.", "note": "This is one small glass. Its step scatters from glass to glass by 0.6 to 1.2 V, depending on the layer, so only the mean of many is a prediction. A state's shares are as the DFT code divides it among the atoms, and another division would give other shares.", "zero_of_the_shifts": "The blank only adds HfO₂ to HfO₂, which should shift nothing, yet its vacuum step lies 0.26 ± 0.05 V from that of the stack with no layer, for an unknown cause. So the zero of these shifts is unsure by about that much, and those from the blank were mostly more negative than the measured ones.", "threshold_shift_of_all_cells_V": {"mean": -2.166, "standard_error": 0.126, "cells": 112, "mean_from_the_stack_with_no_layer": -1.906}, "left_out_of_the_mean_because": "the gap was under 0.2 eV", "r2SCAN": {"vacuum_step_hafnia_less_silica_eV": 3.714, "slab_gap_eV": 0.066, "highest_filled_state_shares": {"O": 0.92, "Si": 0.0, "Hf": 0.05, "Rb": 0.03}, "lowest_empty_state_shares": {"O": 0.61, "Si": 0.36, "Hf": 0.0, "Rb": 0.03}, "threshold_shift_V": -4.721, "largest_force_left_eV_per_angstrom": 0.13, "dopants": {"Rb": {"effective_coordination_number": 4.3, "oxygen_bond_angstrom": 2.792, "share_of_its_oxygens_on_Si": 0.61, "share_of_its_oxygens_on_Hf": 0.39}}, "Si_O_Si_bridges": 45, "oxygens_on_one_Si": 5, "O_O_bonds": 0}, "structure_from_the_learned_potentials": {"cell_angstrom": [10.5, 10.5, 29.0], "elements": "O Si O Si O O O O O O Si O Si O O O O Si O Si O O O Si O O Si O O O O Si Si Si O O Si O Si O O O O O O O Si Si Si O Si O Si Si O Si O O O O Si O Si Si O O O O O O Si O O Hf O O Hf Hf Hf Hf O Hf O O Hf O Hf Hf Hf Hf O Hf O O O Hf O O Hf Hf O O O O O O O O O O O Hf Hf O O O O O Hf O Hf Hf O Hf Hf O O O Hf O O O O O O O Hf O O O O O O O Rb Rb Rb O Rb Rb O Rb Rb Rb O O", "tags": "011100111010010010100100011001100000111000110001110100000111101111111011211212222112122221111221122112222122121211212221211211122221121111121211111111111111", "positions_angstrom": [[3.092, 1.121, 7.37], [1.363, 0.075, 12.626], [5.408, 5.813, 9.414], [5.406, 8.784, 10.326], [2.183, 6.984, 5.578], [3.866, 6.94, 7.619], [1.664, 2.319, 9.275], [10.025, 8.146, 9.864], [3.521, 1.561, 10.774], [9.058, 6.115, 8.288], [3.269, 10.481, 10.534], [5.565, 9.463, 7.211], [1.804, 0.98, 8.335], [0.155, 5.673, 10.279], [3.583, 2.873, 5.556], [0.832, 9.074, 6.217], [7.384, 4.357, 9.826], [8.568, 6.41, 6.777], [2.12, 10.254, 9.358], [7.041, 9.083, 7.773], [3.903, 4.361, 7.853], [1.175, 1.558, 11.817], [1.005, 6.893, 7.89], [4.42, 4.039, 6.338], [9.868, 6.897, 5.888], [7.024, 6.435, 11.396], [7.1, 7.798, 12.357], [9.535, 0.22, 5.209], [8.294, 2.97, 7.838], [0.149, 9.681, 11.957], [4.763, 10.208, 9.953], [8.001, 0.454, 5.742], [0.483, 0.132, 5.944], [3.167, 1.306, 5.765], [6.786, 10.088, 5.004], [8.024, 4.979, 6.155], [3.142, 6.784, 11.072], [0.6, 4.827, 12.91], [0.499, 5.983, 11.908], [7.524, 7.674, 7.019], [7.779, 2.079, 5.563], [0.487, 0.898, 7.39], [6.743, 8.748, 9.332], [1.728, 7.126, 11.714], [7.997, 10.326, 7.271], [5.934, 3.531, 6.545], [3.774, 6.914, 5.975], [8.708, 3.752, 9.235], [2.149, 2.445, 10.859], [2.739, 9.891, 11.933], [7.532, 3.424, 6.487], [5.454, 4.106, 11.466], [3.947, 5.738, 8.726], [5.308, 9.598, 5.614], [4.627, 8.132, 5.263], [0.841, 7.464, 6.366], [4.285, 0.281, 5.197], [9.761, 3.096, 10.094], [5.808, 8.707, 11.865], [1.336, 0.259, 14.164], [9.772, 8.422, 11.508], [4.343, 5.45, 5.511], [10.396, 6.737, 9.114], [6.289, 5.238, 10.652], [4.025, 6.026, 12.183], [4.011, 7.92, 10.283], [2.759, 3.8, 11.461], [2.801, 5.794, 9.808], [8.237, 8.841, 11.723], [1.712, 0.873, 5.132], [4.044, 4.368, 12.361], [7.075, 7.514, 13.869], [3.757, 3.088, 21.99], [6.618, 8.345, 18.384], [2.648, 3.063, 18.298], [8.957, 8.334, 23.944], [1.363, 8.342, 18.749], [10.254, 3.083, 23.572], [2.343, 8.335, 22.471], [5.006, 3.083, 23.574], [6.478, 10.083, 22.182], [6.638, 1.328, 18.322], [0.198, 3.063, 18.271], [9.006, 6.582, 21.986], [9.211, 10.085, 19.858], [8.957, 1.336, 23.944], [10.254, 6.582, 23.572], [10.255, 10.082, 23.573], [7.591, 1.333, 22.468], [1.324, 4.836, 18.75], [2.597, 1.363, 20.335], [4.044, 3.073, 19.822], [5.39, 3.242, 18.252], [9.006, 10.082, 21.987], [3.708, 8.336, 23.947], [6.596, 4.819, 18.827], [10.411, 8.336, 20.112], [3.708, 4.84, 23.948], [2.342, 4.836, 22.472], [4.045, 6.585, 19.816], [7.933, 6.414, 18.355], [0.898, 4.834, 23.994], [3.708, 1.336, 23.947], [8.958, 4.835, 23.945], [1.229, 6.585, 22.183], [2.631, 10.097, 18.362], [9.008, 3.084, 21.986], [6.151, 8.332, 23.992], [10.414, 1.32, 20.142], [6.479, 3.083, 22.183], [0.176, 10.092, 18.257], [5.005, 10.082, 23.573], [1.348, 1.32, 18.769], [7.903, 8.307, 20.276], [6.15, 1.333, 23.995], [7.879, 4.825, 20.4], [1.229, 3.084, 22.185], [1.229, 10.085, 22.184], [7.592, 4.833, 22.469], [7.904, 3.185, 18.372], [2.341, 1.335, 22.472], [9.233, 6.603, 19.843], [5.094, 8.302, 19.998], [7.591, 8.334, 22.469], [4.095, 10.082, 19.792], [2.585, 8.315, 20.33], [6.672, 1.316, 16.428], [3.757, 10.085, 21.989], [5.005, 6.583, 23.572], [6.478, 6.583, 22.182], [3.758, 6.586, 21.988], [5.125, 4.826, 20.245], [7.909, 1.346, 20.302], [0.9, 8.334, 23.996], [2.576, 4.824, 20.31], [5.386, 10.062, 18.215], [9.227, 3.047, 19.847], [5.403, 6.425, 18.266], [10.375, 4.834, 20.111], [0.9, 1.333, 23.996], [0.181, 6.592, 18.247], [6.15, 4.832, 23.994], [2.634, 6.588, 18.323], [5.113, 1.359, 19.95], [5.508, 2.209, 9.144], [4.957, 6.372, 15.434], [4.278, 2.393, 15.964], [6.798, 8.219, 16.523], [1.256, 2.998, 14.491], [5.458, 9.823, 15.01], [7.936, 10.105, 18.352], [9.306, 0.542, 9.913], [8.977, 10.355, 15.821], [8.822, 6.513, 15.65], [9.859, 7.072, 12.369], [4.051, 3.919, 13.843]]}, "structure_after_r2SCAN": {"cell_angstrom": [10.5, 10.5, 29.0], "elements": "O Si O Si O O O O O O Si O Si O O O O Si O Si O O O Si O O Si O O O O Si Si Si O O Si O Si O O O O O O O Si Si Si O Si O Si Si O Si O O O O Si O Si Si O O O O O O Si O O Hf O O Hf Hf Hf Hf O Hf O O Hf O Hf Hf Hf Hf O Hf O O O Hf O O Hf Hf O O O O O O O O O O O Hf Hf O O O O O Hf O Hf Hf O Hf Hf O O O Hf O O O O O O O Hf O O O O O O O Rb Rb Rb O Rb Rb O Rb Rb Rb O O", "tags": "011100111010010010100100011001100000111000110001110100000111101111111011211212222112122221111221122112222122121211212221211211122221121111121211111111111111", "positions_angstrom": [[3.092, 1.121, 7.37], [1.431, 0.017, 12.594], [5.437, 5.708, 9.36], [5.452, 8.738, 10.368], [2.183, 6.984, 5.578], [3.866, 6.94, 7.619], [1.728, 2.321, 9.256], [10.056, 8.096, 9.91], [3.541, 1.481, 10.753], [9.058, 6.115, 8.288], [3.265, 10.412, 10.487], [5.565, 9.463, 7.211], [1.804, 0.98, 8.335], [0.184, 5.612, 10.267], [3.583, 2.873, 5.556], [0.832, 9.074, 6.217], [7.462, 4.324, 9.879], [8.568, 6.41, 6.777], [2.123, 10.218, 9.3], [7.041, 9.083, 7.773], [3.903, 4.361, 7.853], [1.176, 1.447, 11.716], [1.005, 6.893, 7.89], [4.42, 4.039, 6.338], [9.868, 6.897, 5.888], [6.981, 6.445, 11.334], [7.098, 7.733, 12.407], [9.535, 0.22, 5.209], [8.294, 2.97, 7.838], [0.181, 9.584, 12.028], [4.749, 10.109, 9.905], [8.001, 0.454, 5.742], [0.483, 0.132, 5.944], [3.167, 1.306, 5.765], [6.786, 10.088, 5.004], [8.024, 4.979, 6.155], [3.197, 6.685, 11.131], [0.683, 4.658, 12.882], [0.556, 5.851, 11.923], [7.524, 7.674, 7.019], [7.779, 2.079, 5.563], [0.487, 0.898, 7.39], [6.775, 8.749, 9.332], [1.777, 7.014, 11.758], [7.997, 10.326, 7.271], [5.934, 3.531, 6.545], [3.774, 6.914, 5.975], [8.76, 3.738, 9.227], [2.18, 2.39, 10.856], [2.743, 9.778, 11.851], [7.532, 3.424, 6.487], [5.502, 4.024, 11.438], [3.947, 5.738, 8.726], [5.308, 9.598, 5.614], [4.627, 8.132, 5.263], [0.841, 7.464, 6.366], [4.285, 0.281, 5.197], [9.857, 3.043, 9.998], [5.879, 8.743, 11.894], [1.52, 0.252, 14.107], [9.82, 8.313, 11.572], [4.343, 5.45, 5.511], [10.412, 6.705, 9.136], [6.301, 5.192, 10.643], [4.076, 5.895, 12.209], [4.118, 7.789, 10.342], [2.824, 3.733, 11.428], [2.816, 5.766, 9.816], [8.288, 8.729, 11.786], [1.712, 0.873, 5.132], [4.102, 4.237, 12.386], [7.084, 7.331, 13.881], [5.204, 2.768, 21.962], [8.033, 8.023, 18.435], [4.058, 2.752, 18.258], [10.404, 8.014, 23.916], [2.756, 8.027, 18.731], [11.701, 2.763, 23.544], [3.79, 8.015, 22.444], [6.453, 2.763, 23.546], [7.924, 9.763, 22.154], [8.008, 1.04, 18.343], [1.599, 2.754, 18.189], [10.453, 6.262, 21.959], [10.63, 9.78, 19.834], [10.404, 1.016, 23.916], [11.701, 6.262, 23.544], [11.702, 9.762, 23.545], [9.038, 1.013, 22.441], [2.74, 4.515, 18.727], [4.03, 1.029, 20.28], [5.453, 2.771, 19.811], [6.783, 2.963, 18.232], [10.453, 9.762, 21.959], [5.155, 8.016, 23.92], [8.016, 4.506, 18.832], [11.834, 8.018, 20.093], [5.154, 4.52, 23.92], [3.788, 4.516, 22.445], [5.459, 6.266, 19.821], [9.346, 6.104, 18.321], [2.345, 4.514, 23.967], [5.154, 1.016, 23.919], [10.404, 4.515, 23.917], [2.676, 6.265, 22.156], [4.052, 9.768, 18.288], [10.455, 2.764, 21.958], [7.598, 8.012, 23.964], [11.843, 1.017, 20.094], [7.926, 2.763, 22.156], [1.579, 9.767, 18.228], [6.452, 9.762, 23.546], [2.764, 1.0, 18.73], [9.335, 7.985, 20.226], [7.597, 1.013, 23.967], [9.332, 4.504, 20.357], [2.675, 2.764, 22.157], [2.676, 9.765, 22.156], [9.039, 4.513, 22.441], [9.309, 2.867, 18.327], [3.788, 1.015, 22.445], [10.663, 6.28, 19.818], [6.526, 7.981, 19.986], [9.038, 8.014, 22.441], [5.488, 9.764, 19.782], [4.021, 8.005, 20.279], [7.91, 1.066, 16.417], [5.204, 9.765, 21.961], [6.452, 6.263, 23.545], [7.925, 6.263, 22.154], [5.204, 6.266, 21.96], [6.563, 4.514, 20.244], [9.334, 1.047, 20.255], [2.346, 8.014, 23.968], [4.021, 4.512, 20.262], [6.792, 9.735, 18.232], [10.644, 2.73, 19.815], [6.818, 6.108, 18.264], [11.814, 4.505, 20.078], [2.346, 1.013, 23.968], [1.605, 6.271, 18.218], [7.597, 4.512, 23.966], [4.067, 6.272, 18.269], [6.532, 1.055, 19.913], [5.521, 2.183, 9.194], [5.656, 6.215, 15.914], [5.669, 2.498, 15.898], [8.131, 7.945, 16.524], [1.49, 2.905, 15.009], [6.298, 9.579, 15.627], [9.316, 9.809, 18.351], [9.066, 0.611, 10.425], [10.056, 9.889, 15.858], [9.622, 6.154, 15.54], [9.915, 6.937, 12.382], [4.156, 3.677, 13.822]]}, "run_times": ["melt and quench of 2 cells with the learned potential PET-MAD, 64 runs (156 atoms): 2,021 to 5,232 s each on 4 vCPUs (AMD EPYC, Intel Xeon).", "r²SCAN relaxation, 121 runs (156 atoms): 140 to 1,164 s each on 16 vCPUs (AMD EPYC, Intel Xeon).", "HSE06 single point, 4 runs (156 atoms): 389 to 1,005 s each on 16 vCPUs (AMD EPYC, Intel Xeon)."]}